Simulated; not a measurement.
{"formula": "EuYbH2Br2", "space_group": "P4mm", "property": "effective masses", "method": {"name": "r²SCAN without spin–orbit coupling or phonons, as the bare bands' conductivity masses, averaged over each edge's carriers at 300 K", "program": "The DFT code and BoltzTraP2 26.3.1", "known_error": "We have no test on magnets or on bands as narrow as its holes', whose masses depend strongly on the functional, and whose real carriers often hop as small polarons."}, "notes": ["A carrier's mass is the harmonic mean over directions.", "The distance to the next band is the least at one k-point, among the states within 0.1 eV of the edge.", "A density-of-states mass is that of one band with both spins which would hold as many carriers.", "The moments are held in their order, which a real crystal may have lost at 300 K. Another order, even of nearly the same energy, can halve or double a heavy mass.", "Values are capped at 50 mₑ. A heavier mass is only rough, and the interpolation's noise can make it far too light.", "Coordinates of k are in the reciprocal axes of the conventional cell.", "The remaining notes are on the crystal's structure and ground state.", "r²SCAN can make the volume of a compound of divalent Eu 5% too small. r²SCAN binds trivalent Yb too weakly, by about 0.6 eV for each Yb atom beyond its usual error, and divalent YbCl₂ by 0.4, in our tests against measurement.", "r²SCAN puts europium's and ytterbium's filled 4f states too high, so the real gap may be much wider than r²SCAN's.", "With spin–orbit coupling a gap in r²SCAN is usually too narrow, so it needn't be nearer the real one than the gap without.", "r²SCAN can choose the wrong magnetic order, or give one to a crystal that really has none."], "caution": "Some of these results are doubtful; see the notes after them.", "structure": {"cell": {"a": 3.937, "c": 7.821}, "sites": [["Eu", "1a", 0, 0, 0], ["Yb", "1b", 0.5, 0.5, 0.3386], ["H", "2c", 0.5, 0, 0.1783], ["Br", "1a", 0, 0, 0.5], ["Br", "1b", 0.5, 0.5, 0.83]], "relaxed_in": "r²SCAN", "starting_structure": "a calculated one from the Open Quantum Materials Database"}, "values": {"electron_mass_mₑ": 0.45, "electron_masses_by_direction_mₑ": {"in the ab plane": 0.48, "along c": 0.4}, "electron_density_of_states_mass_mₑ": 0.29, "effective_density_of_conduction_states_at_300_K_per_cm3": 4e+18, "conduction_bottom_at": "M", "distance_to_the_next_conduction_band_of_its_spin_eV": 0.42, "distance_to_the_conduction_bottom_of_the_other_spin_eV": 0.08, "hole_mass_mₑ": "over 50", "hole_masses_by_direction_mₑ": {"in the ab plane": "over 50", "along c": "over 50"}, "hole_density_of_states_mass_mₑ": "over 50", "valence_top_at": "near k = (0.27, 0, 0.5)", "distance_to_the_next_valence_band_of_its_spin_eV": 0.0, "distance_to_the_valence_top_of_the_other_spin_eV": 0.02}, "ground_state": {"method": "r²SCAN", "program": "dft", "energy_above_hull_meV_per_atom": 17, "magnetic_order": "ferromagnetic", "kind_of_order_is_decided_in_this_method": false}, "notes_on_the_results": {"notes": ["Spin–orbit coupling, which is left out, takes much of r²SCAN's gap, so the real masses may be far from these, and even several times lighter.", "Holes, whose edge lies at a point near k = (0.27, 0, 0.5): 150 mₑ in the ab plane and 990 along c, with a harmonic mean of 200. Their density-of-states mass, that of one band with both spins which would hold as many carriers as all their valleys do, is 65 mₑ. At the edge's own wavevector, the next band of its spin lies 0.04 eV lower. Among the states within 0.1 eV of the edge, that vertical distance falls to zero. The other spin's edge lies about 0.02 eV lower.", "The gap of these bands, 0.43 eV, is well under HSE06's, 2.49, so their edges may be other states than the real ones, or have other shapes.", "r²SCAN puts europium's and ytterbium's filled 4f states too high, so the holes here may be theirs where a real crystal's aren't.", "The remaining notes are on the crystal's structure and ground state.", "The magnetic order is undecided, since the lowest states are too close to rank with confidence."]}, "run_times": {"this_property": ["r²SCAN single point with band energies, 2 runs (6 atoms, 512 k-points, spin-polarised): 51 s (bands at 56 k-points) and 67 s (bands at 21 k-points) on 4 vCPUs (Intel Xeon).", "r²SCAN single point with band energies, 4 runs (6 atoms, 512 k-points, spin-polarised): from 10 s (bands at 114 k-points) to 20 s (bands at 320 k-points) on 16 vCPUs, summing to 59 s.", "BoltzTraP2, band interpolation and Boltzmann transport (6 atoms, 20 bands, 275 irreducible k-points): 23 s on 4 vCPUs (AMD EPYC).", "Together these used 25 vCPU-minutes."]}}